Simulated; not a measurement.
{"material": "amorphous SiO₂ on monolayer MoS₂", "family": "amorphous insulators on monolayer channels", "design": {"channel": "MoS2", "host": "Si", "guest": null, "share": 0.4, "nitrogen": 0}, "what": "one periodic stack of amorphous SiO₂ and monolayer MoS₂, with two interfaces", "formula": "Mo12H8O88S24Si42", "method": "A stack is periodic, with one perfect trigonal prismatic sheet of 12 formula units between the two faces of a film of the insulator. The film was melted and quenched alone by the learned potential PET-MAD, with every mass set to 25 u, and four hydrogens on each face, which extra anions balance (two H₂O in an oxide). Restraints kept it within 21 Å, the anions apart, and each hydrogen on an anion near its face. That potential, with D3's dispersion, laid the sheet on the film and set the stack's height. Then r²SCAN+rVV10 relaxed its atoms for up to about eight steps at Γ, and r²SCAN at one other k-point lined up the sheet and the film's middle by the potentials at their atoms. The insulator's edges are medians over 6 cells of the glass alone, which PET-MAD quenched and r²SCAN relaxed. They are from PBE0 with 1/ε∞ of exact exchange, in one snapshot of PET-MAD's zero-point and 300 K vibrations. The sheet is cut from the 2H crystal, as r²SCAN+rVV10 relaxes that. Its edges are the free sheet's in HSE06, each moved as spin–orbit coupling moves r²SCAN's. The code is our DFT code, but for the crystal, the spin–orbit shifts and the glass's ε∞, which are VASP's.", "check_against_measurements": {"summary": "This method failed its check, against 20 barriers for holes by photoemission on MoS₂ and WS₂ of one or more layers. A change of insulator was 1.31 eV off (root mean square), where 0.5 was allowed and predicting no change gives 1.28. The values were 1.0 eV off, and the worst, one each of TiO₂ and ZnO, 2.5 eV. Three changes of channel on silica were 0.95 eV off, against 0.57. Six conduction edges by internal photoemission were from 0.4 eV too low to 1.4 eV too high. These figures are from before hydrogen was tethered to the anions in the melt. The channel's gap, which the barrier for electrons subtracts, is unchecked, as are the density, the permittivity and the bonds.", "properties": {}}, "caveats": ["The barriers rest on the dipoles of the film's faces, which the potential and the assumed amount of hydrogen set, and the standard errors leave that out. The potential feels no long-range field, and nothing keeps a film unpolarised. So a stack's barriers are for the film's middle, between faces whose own can differ by 2 eV. An insulator that is grown on a sheet may meet it quite differently, and its screening of the sheet's gap isn't included.", "A stack has a gap if r²SCAN gives it over 0.3 eV at its one k-point. The others are averaged in, and the mean is unsound if they are the majority.", "By our own rule, a cell is partly crystallised if its cations' strongest Bragg peak is over half a perfect crystal's. Glassy ones have 0.15 to 0.4 of it, and some lie between.", "The hybrid's gaps of these glasses can miss those of real films by about 2 eV either way. Silica's is 9.9 eV against a measured 8.9 (Afanas'ev and Stesmans, 2000).", "The quick quench leaves defects in some films, such as molecules of water, or silicon with under four anions."], "against_photoemission": "In this design's mean, the insulator's conduction edge over the channel's valence edge is 1.62 eV above one group's measured value. In this design's estimate for four sheets, against channels of more than one layer, the insulator's conduction edge over the channel's valence edge is 1.18 eV above one group's measured value.", "this_stack": {"electron_barrier_ev": null, "hole_barrier_ev": 3.18, "r2scan_gap_at_one_k_point_ev": 0.009}, "mean_of_all_stacks": {"electron_barrier_ev": null, "hole_barrier_ev": 4.207, "percent_with_a_gap": 75.0}, "partly_crystallised": false, "strongest_bragg_peak_of_the_cations": 0.233, "closest_pair_across_without_hydrogen": {"atoms": "S–O", "angstrom": 2.91}, "hydrogens_on_no_anion": 0, "quench_ps": 13.8, "structure_from_learned_potential": {"lattice_angstrom": [[11.0, 0.0, 0.0], [-5.5, 9.526, 0.0], [0.0, 0.0, 28.194]], "sites_fractional": [["Mo", 0.1611, 0.6621, 0.0579], ["S", 0.8282, 0.3298, 0.0018], ["S", 0.8291, 0.3293, 0.1124], ["Mo", 0.3286, 0.9956, 0.0588], ["S", 0.9951, 0.6624, 0.0027], ["S", 0.9939, 0.662, 0.1129], ["Mo", 0.1615, 0.1623, 0.0577], ["S", 0.8295, 0.8281, 0.0021], ["S", 0.8283, 0.83, 0.1126], ["Mo", 0.3291, 0.4957, 0.0572], ["S", 0.9957, 0.1622, 0.0018], ["S", 0.9924, 0.1625, 0.1114], ["Mo", 0.4946, 0.8279, 0.0577], ["S", 0.1628, 0.4969, 0.0022], ["S", 0.1619, 0.4945, 0.1123], ["Mo", 0.4951, 0.3288, 0.0576], ["S", 0.162, 0.9934, 0.0042], ["S", 0.1608, 0.9962, 0.1133], ["Mo", 0.6623, 0.6625, 0.0575], ["S", 0.329, 0.3287, 0.0024], ["S", 0.3285, 0.3298, 0.1125], ["Mo", 0.8285, 0.9949, 0.0568], ["S", 0.4953, 0.6623, 0.0023], ["S", 0.4953, 0.662, 0.1127], ["Mo", 0.6619, 0.1633, 0.0572], ["S", 0.328, 0.8295, 0.0031], ["S", 0.3289, 0.8285, 0.1133], ["Mo", 0.8288, 0.4957, 0.0574], ["S", 0.4933, 0.161, 0.003], ["S", 0.4964, 0.1636, 0.1133], ["Mo", 0.9944, 0.828, 0.0581], ["S", 0.6622, 0.4952, 0.0024], ["S", 0.6624, 0.4962, 0.1127], ["Mo", 0.9948, 0.3292, 0.0567], ["S", 0.6607, 0.9951, 0.0023], ["S", 0.6627, 0.9963, 0.1115], ["Si", 0.5087, 0.311, 0.4739], ["Si", 0.1363, 0.215, 0.6112], ["Si", 0.5342, 0.2303, 0.845], ["O", 0.9544, 0.0482, 0.8762], ["Si", 0.7719, 0.4594, 0.6554], ["O", 0.1283, 0.5354, 0.3068], ["O", 0.966, 0.4295, 0.8433], ["O", 0.499, 0.3334, 0.8124], ["O", 0.604, 0.9413, 0.2824], ["O", 0.7357, 0.6214, 0.3951], ["O", 0.3777, 0.1513, 0.4742], ["Si", 0.9463, 0.2567, 0.5533], ["Si", 0.0905, 0.1302, 0.5119], ["Si", 0.3117, 0.7178, 0.6034], ["O", 0.4947, 0.0797, 0.8199], ["O", 0.3362, 0.8703, 0.7612], ["O", 0.8699, 0.1027, 0.2393], ["O", 0.1218, 0.7234, 0.8176], ["O", 0.9318, 0.0334, 0.3436], ["O", 0.105, 0.9935, 0.5003], ["O", 0.98, 0.8244, 0.7708], ["O", 0.9409, 0.1239, 0.5239], ["O", 0.2111, 0.7049, 0.6466], ["Si", 0.1464, 0.2704, 0.4141], ["Si", 0.3884, 0.5139, 0.451], ["O", 0.4723, 0.6783, 0.2521], ["Si", 0.124, 0.7248, 0.4362], ["O", 0.1625, 0.784, 0.3082], ["O", 0.7805, 0.3463, 0.769], ["O", 0.4607, 0.2023, 0.8959], ["O", 0.7574, 0.4122, 0.3514], ["O", 0.0645, 0.3681, 0.2293], ["O", 0.9801, 0.0586, 0.7441], ["O", 0.613, 0.329, 0.5178], ["O", 0.802, 0.2621, 0.5561], ["Si", 0.7269, 0.2321, 0.7261], ["O", 0.3794, 0.7505, 0.3273], ["O", 0.5401, 0.6121, 0.8151], ["Si", 0.1789, 0.5559, 0.5113], ["O", 0.6026, 0.3424, 0.4263], ["Si", 0.5965, 0.6278, 0.3765], ["O", 0.9947, 0.8301, 0.864], ["Si", 0.6596, 0.4516, 0.3825], ["Si", 0.8122, 0.0139, 0.8478], ["O", 0.3757, 0.6188, 0.6173], ["O", 0.8721, 0.4131, 0.2701], ["Si", 0.5445, 0.0573, 0.2668], ["Si", 0.2273, 0.4584, 0.7554], ["Si", 0.9803, 0.7362, 0.8172], ["O", 0.0575, 0.8203, 0.6617], ["Si", 0.6721, 0.2928, 0.5647], ["O", 0.6639, 0.7356, 0.737], ["O", 0.6987, 0.0183, 0.8826], ["O", 0.1863, 0.684, 0.3899], ["O", 0.0946, 0.666, 0.7282], ["O", 0.1636, 0.0199, 0.3071], ["Si", 0.0974, 0.1086, 0.33], ["O", 0.9412, 0.5416, 0.6537], ["O", 0.1876, 0.2006, 0.5589], ["O", 0.2236, 0.6642, 0.5554], ["Si", 0.3491, 0.5018, 0.6564], ["O", 0.1011, 0.6008, 0.4733], ["O", 0.3038, 0.9816, 0.5466], ["O", 0.7172, 0.4243, 0.6014], ["Si", 0.6257, 0.7682, 0.7903], ["O", 0.0818, 0.6099, 0.2201], ["O", 0.501, 0.5378, 0.6748], ["Si", 0.0676, 0.0003, 0.8638], ["O", 0.0963, 0.0731, 0.6409], ["O", 0.2477, 0.5974, 0.7833], ["O", 0.2691, 0.3445, 0.6363], ["Si", 0.4956, 0.463, 0.7859], ["O", 0.9944, 0.7452, 0.4257], ["O", 0.6211, 0.0755, 0.2153], ["Si", 0.7776, 0.3137, 0.3138], ["O", 0.5473, 0.1535, 0.5893], ["O", 0.323, 0.5649, 0.4927], ["O", 0.9877, 0.2341, 0.4048], ["O", 0.7007, 0.3223, 0.8563], ["O", 0.1317, 0.8929, 0.2269], ["O", 0.7362, 0.5606, 0.6879], ["O", 0.1148, 0.1677, 0.1999], ["O", 0.8478, 0.1289, 0.8064], ["O", 0.0725, 0.3296, 0.7644], ["Si", 0.8609, 0.1197, 0.3702], ["O", 0.677, 0.8577, 0.1985], ["Si", 0.4957, 0.9776, 0.778], ["O", 0.7122, 0.0207, 0.392], ["O", 0.255, 0.5042, 0.7005], ["O", 0.6121, 0.7363, 0.3351], ["Si", 0.7095, 0.9915, 0.2266], ["O", 0.2445, 0.8761, 0.4598], ["Si", 0.2565, 0.9994, 0.4937], ["O", 0.3135, 0.0264, 0.6387], ["Si", 0.3985, 0.0129, 0.5932], ["O", 0.0677, 0.4, 0.5299], ["O", 0.5114, 0.6427, 0.421], ["O", 0.1435, 0.059, 0.8126], ["Si", 0.0375, 0.4807, 0.2582], ["O", 0.8443, 0.1872, 0.7165], ["O", 0.8465, 0.579, 0.8171], ["O", 0.5825, 0.0865, 0.736], ["O", 0.4527, 0.4227, 0.4751], ["Si", 0.0753, 0.9928, 0.7608], ["O", 0.2655, 0.4335, 0.4114], ["O", 0.1143, 0.2225, 0.29], ["Si", 0.0389, 0.2127, 0.2404], ["O", 0.1915, 0.027, 0.7205], ["Si", 0.2125, 0.6855, 0.3345], ["O", 0.0039, 0.2423, 0.6061], ["O", 0.5539, 0.8687, 0.789], ["O", 0.1883, 0.1851, 0.3766], ["O", 0.1601, 0.2323, 0.4679], ["O", 0.4276, 0.8827, 0.6004], ["O", 0.619, 0.2, 0.296], ["Si", 0.6153, 0.5752, 0.7162], ["O", 0.7072, 0.3071, 0.6806], ["Si", 0.1671, 0.9886, 0.6637], ["O", 0.1877, 0.0738, 0.9043], ["Si", 0.2056, 0.7161, 0.7712], ["O", 0.3301, 0.4042, 0.7742], ["O", 0.3791, 0.9947, 0.2683], ["Si", 0.8267, 0.4202, 0.8209], ["O", 0.8522, 0.2287, 0.3312], ["Si", 0.5145, 0.7672, 0.3004], ["Si", 0.0736, 0.6839, 0.6722], ["Si", 0.9392, 0.176, 0.7576], ["O", 0.5283, 0.462, 0.3568], ["Si", 0.2094, 0.9237, 0.2784], ["O", 0.7629, 0.8622, 0.823], ["H", 0.1138, 0.0804, 0.2053], ["H", 0.149, 0.6147, 0.1972], ["H", 0.5439, 0.7246, 0.2266], ["H", 0.0996, 0.7981, 0.2158], ["H", 0.0548, 0.5129, 0.8375], ["H", 0.3587, 0.1483, 0.8981], ["H", 0.698, 0.9987, 0.9159], ["H", 0.1685, 0.124, 0.9284]]}, "structure_after_r2scan": {"lattice_angstrom": [[11.0, 0.0, 0.0], [-5.5, 9.526, 0.0], [0.0, 0.0, 28.194]], "sites_fractional": [["Mo", 0.1336, 0.6478, 0.0569], ["S", 0.7999, 0.3143, 0.0009], ["S", 0.8003, 0.3137, 0.1119], ["Mo", 0.3003, 0.9804, 0.0577], ["S", 0.9671, 0.6476, 0.0015], ["S", 0.9661, 0.6465, 0.1122], ["Mo", 0.1328, 0.1476, 0.057], ["S", 0.8006, 0.8132, 0.0011], ["S", 0.7999, 0.8146, 0.112], ["Mo", 0.3007, 0.4808, 0.0565], ["S", 0.9671, 0.1474, 0.0009], ["S", 0.9646, 0.1473, 0.1111], ["Mo", 0.4671, 0.8137, 0.0569], ["S", 0.1341, 0.4817, 0.0013], ["S", 0.1338, 0.4803, 0.1117], ["Mo", 0.4672, 0.3138, 0.0567], ["S", 0.1329, 0.9788, 0.0031], ["S", 0.1326, 0.9811, 0.1125], ["Mo", 0.6338, 0.6477, 0.0568], ["S", 0.3001, 0.3133, 0.0013], ["S", 0.3005, 0.3144, 0.1118], ["Mo", 0.7998, 0.9799, 0.0561], ["S", 0.4674, 0.6477, 0.0014], ["S", 0.4673, 0.6473, 0.1122], ["Mo", 0.6335, 0.1479, 0.0563], ["S", 0.3003, 0.8148, 0.0019], ["S", 0.3006, 0.8134, 0.1127], ["Mo", 0.8001, 0.4801, 0.0566], ["S", 0.4654, 0.1461, 0.0019], ["S", 0.4682, 0.1482, 0.1125], ["Mo", 0.9662, 0.8133, 0.0572], ["S", 0.6335, 0.4805, 0.0014], ["S", 0.6337, 0.4806, 0.112], ["Mo", 0.9666, 0.3142, 0.0561], ["S", 0.6327, 0.98, 0.0011], ["S", 0.6344, 0.9813, 0.111], ["Si", 0.5165, 0.3157, 0.4745], ["Si", 0.144, 0.2192, 0.6118], ["Si", 0.5475, 0.2355, 0.8433], ["O", 0.9692, 0.0568, 0.8753], ["Si", 0.7832, 0.4643, 0.6554], ["O", 0.1278, 0.5342, 0.3065], ["O", 0.978, 0.4323, 0.8434], ["O", 0.516, 0.3405, 0.8101], ["O", 0.6026, 0.9424, 0.2843], ["O", 0.7432, 0.6275, 0.3949], ["O", 0.3846, 0.1566, 0.4736], ["Si", 0.9531, 0.2605, 0.5539], ["Si", 0.0975, 0.1351, 0.5125], ["Si", 0.3203, 0.7233, 0.6044], ["O", 0.5049, 0.0832, 0.8191], ["O", 0.3487, 0.874, 0.7596], ["O", 0.8686, 0.1034, 0.2438], ["O", 0.1369, 0.7333, 0.8178], ["O", 0.9385, 0.0392, 0.345], ["O", 0.1119, 0.9985, 0.5003], ["O", 0.9909, 0.8291, 0.771], ["O", 0.9478, 0.1287, 0.5238], ["O", 0.2232, 0.7133, 0.6482], ["Si", 0.1554, 0.2772, 0.4149], ["Si", 0.3961, 0.5194, 0.4528], ["O", 0.4711, 0.6795, 0.254], ["Si", 0.1282, 0.7275, 0.4373], ["O", 0.1626, 0.7833, 0.3073], ["O", 0.7961, 0.3535, 0.7679], ["O", 0.4723, 0.2102, 0.8939], ["O", 0.761, 0.4191, 0.3504], ["O", 0.0658, 0.366, 0.2293], ["O", 0.9913, 0.0633, 0.7446], ["O", 0.6212, 0.3338, 0.5179], ["O", 0.8086, 0.2658, 0.5564], ["Si", 0.7404, 0.2377, 0.7254], ["O", 0.3781, 0.7503, 0.3292], ["O", 0.5549, 0.6188, 0.8147], ["Si", 0.1858, 0.5607, 0.5131], ["O", 0.6105, 0.3484, 0.4266], ["Si", 0.6019, 0.6335, 0.3779], ["O", 0.0063, 0.8354, 0.8643], ["Si", 0.6647, 0.457, 0.3829], ["Si", 0.8259, 0.0215, 0.8473], ["O", 0.3841, 0.6233, 0.617], ["O", 0.8726, 0.4095, 0.2699], ["Si", 0.545, 0.0593, 0.268], ["Si", 0.2388, 0.4644, 0.7557], ["Si", 0.9933, 0.742, 0.8175], ["O", 0.0649, 0.824, 0.6622], ["Si", 0.6797, 0.2976, 0.5653], ["O", 0.6773, 0.742, 0.7366], ["O", 0.7137, 0.0278, 0.8824], ["O", 0.1767, 0.6805, 0.3893], ["O", 0.1029, 0.6693, 0.729], ["O", 0.1679, 0.0213, 0.3091], ["Si", 0.104, 0.1134, 0.3306], ["O", 0.9524, 0.5459, 0.6537], ["O", 0.1948, 0.2053, 0.5592], ["O", 0.2278, 0.668, 0.5571], ["Si", 0.359, 0.5074, 0.6565], ["O", 0.1101, 0.6071, 0.4744], ["O", 0.3124, 0.9843, 0.5456], ["O", 0.7269, 0.4301, 0.6013], ["Si", 0.6394, 0.775, 0.7898], ["O", 0.082, 0.6083, 0.2199], ["O", 0.5112, 0.5424, 0.6742], ["Si", 0.0804, 0.0055, 0.8639], ["O", 0.1039, 0.0773, 0.6413], ["O", 0.2568, 0.6016, 0.7842], ["O", 0.2764, 0.3497, 0.6366], ["Si", 0.5085, 0.4697, 0.7852], ["O", 0.9974, 0.7509, 0.4302], ["O", 0.6238, 0.079, 0.2171], ["Si", 0.7789, 0.3156, 0.3145], ["O", 0.5533, 0.1592, 0.5892], ["O", 0.3301, 0.5702, 0.4942], ["O", 0.9968, 0.2418, 0.4055], ["O", 0.7135, 0.3259, 0.8551], ["O", 0.1319, 0.8965, 0.2277], ["O", 0.7475, 0.5651, 0.6879], ["O", 0.1054, 0.1585, 0.1997], ["O", 0.8584, 0.1356, 0.806], ["O", 0.0846, 0.3346, 0.7642], ["Si", 0.8702, 0.1267, 0.3714], ["O", 0.6769, 0.8592, 0.201], ["Si", 0.5076, 0.9822, 0.777], ["O", 0.7227, 0.0242, 0.3946], ["O", 0.2684, 0.5133, 0.701], ["O", 0.6146, 0.7411, 0.3365], ["Si", 0.7097, 0.9933, 0.2288], ["O", 0.2471, 0.8822, 0.458], ["Si", 0.2635, 0.0055, 0.4937], ["O", 0.3197, 0.0301, 0.6377], ["Si", 0.4058, 0.0168, 0.5928], ["O", 0.0742, 0.4038, 0.5301], ["O", 0.5203, 0.649, 0.4232], ["O", 0.1568, 0.0637, 0.8127], ["Si", 0.0381, 0.4788, 0.2576], ["O", 0.8573, 0.1923, 0.7155], ["O", 0.8606, 0.584, 0.8171], ["O", 0.5958, 0.0925, 0.7356], ["O", 0.4596, 0.4268, 0.476], ["Si", 0.0868, 0.9975, 0.7611], ["O", 0.2742, 0.4406, 0.4126], ["O", 0.1189, 0.2238, 0.2898], ["Si", 0.038, 0.21, 0.2409], ["O", 0.2028, 0.0322, 0.7204], ["Si", 0.21, 0.6841, 0.3342], ["O", 0.011, 0.2458, 0.6064], ["O", 0.5662, 0.8737, 0.7883], ["O", 0.196, 0.1923, 0.3769], ["O", 0.1684, 0.2375, 0.4685], ["O", 0.4366, 0.8878, 0.5999], ["O", 0.6197, 0.2, 0.2983], ["Si", 0.6272, 0.5821, 0.7154], ["O", 0.7184, 0.3114, 0.6799], ["Si", 0.1748, 0.9922, 0.6639], ["O", 0.1991, 0.075, 0.9052], ["Si", 0.2168, 0.7217, 0.7712], ["O", 0.3425, 0.4111, 0.7743], ["O", 0.38, 0.9964, 0.2689], ["Si", 0.8406, 0.4251, 0.8202], ["O", 0.8531, 0.2322, 0.334], ["Si", 0.5135, 0.7684, 0.3022], ["Si", 0.0831, 0.6888, 0.673], ["Si", 0.9507, 0.1813, 0.7573], ["O", 0.5321, 0.4677, 0.3586], ["Si", 0.2107, 0.9254, 0.2788], ["O", 0.7757, 0.8689, 0.823], ["H", 0.1065, 0.0723, 0.2055], ["H", 0.141, 0.6082, 0.1946], ["H", 0.5427, 0.7263, 0.2284], ["H", 0.0959, 0.801, 0.2167], ["H", 0.07, 0.5075, 0.8353], ["H", 0.372, 0.1448, 0.8963], ["H", 0.6898, 0.9779, 0.9121], ["H", 0.1999, 0.1518, 0.922]]}, "definitions": "The barrier for holes is the channel's valence edge less the insulator's, and that for electrons is the insulator's conduction edge less the channel's. By our own rule, the glass's valence edge passes over one filled level for every 20 anions, which in oxides usually puts it 0.2 to 0.7 eV under the highest, and with nitrogen can put it further. Its conduction edge passes over up to as many empty levels that are spread over fewer than ten atoms.", "notes_on_the_results": {"why_null": "The main method's barriers for electrons are left null, as their mean misses the measurements on this pair by over 1 eV. So are any other method's that miss by as much, and any estimate that is made from them. Those for holes share the same line-up and weren't compared, so they're doubtful too."}, "run_times": ["r²SCAN and HSE06 on the channel in our DFT code, 2 runs (3 to 12 atoms): 8 to 30 s each on 16 vCPUs (AMD EPYC, Intel Xeon).", "melt, quench and vibrations of the glass with PET-MAD, 6 runs (117 atoms): 2,438 to 2,602 s each on 4 vCPUs (AMD EPYC).", "r²SCAN relaxation of the glass in our DFT code, 6 runs (117 atoms): 114 to 294 s each on 16 vCPUs (AMD EPYC, Intel Xeon).", "levels of the glass in our DFT code, once with HSE06 and twice with dielectric-dependent PBE0, 6 runs (117 atoms): 205 to 374 s each on 16 vCPUs (AMD EPYC, Intel Xeon).", "melt and quench of the film with PET-MAD, 16 runs (138 atoms): 1,742 to 2,291 s each on 4 vCPUs (AMD EPYC).", "relaxation of the sheet on the film with PET-MAD and D3, 16 runs (174 atoms): 276 to 835 s each on 4 vCPUs (AMD EPYC).", "r²SCAN+rVV10 relaxation of the stack in our DFT code, 16 runs (174 atoms): 51 to 294 s each on 16 vCPUs (AMD EPYC, Intel Xeon)."]}